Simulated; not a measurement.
{"formula": "CaNb2O4", "space_group": "Pbcm", "property": "shifts of the vibrations at Γ with pressure", "method": {"name": "harmonic modes at Γ, from force constants by perturbation theory in r²SCAN, in cells with 2% less and more volume, with the shape and atoms relaxed", "program": "The DFT code, with our own scripts for the modes and their slopes", "known_error": "In our tests on 14 insulators without moments, half of 62 measured slopes, all under 10 cm⁻¹ per GPa, were met within 0.4, and nine in ten within 1.1."}, "notes": ["A Grüneisen parameter is −d ln ν/d ln V, and a slope is that times the frequency over the bulk modulus, both at zero pressure and 0 K.", "Under 50 cm⁻¹ neither a Grüneisen parameter nor a slope counts as a value, since a small error in the forces can change them much.", "In our tests, two codes' Grüneisen parameters differed by up to 0.15 for lines above 170 cm⁻¹, and mostly by up to 0.4 for those from 90 to 150, and none under 90 was compared. For a line near 90 cm⁻¹ that pressure softens fast, they were −5.9 and −4.4.", "Polar modes are taken at their transverse frequencies.", "The remaining notes are on the crystal's structure and ground state.", "The gap in r²SCAN is typically 20 to 30% too narrow, by our tests."], "structure": {"cell": {"a": 5.058, "b": 11.898, "c": 5.844}, "sites": [["Ca", "4d", 0.1915, 0.0037, 0.25], ["Nb", "4c", 0.3439, 0.25, 0], ["Nb", "4d", 0.1597, 0.7464, 0.25], ["O", "4d", 0.4861, 0.8565, 0.25], ["O", "4d", 0.4941, 0.6402, 0.25], ["O", "8e", 0.0074, 0.1379, 0.5043]], "relaxed_in": "r²SCAN", "starting_structure": "a measured one from the Crystallography Open Database"}, "values": {"highest_mode_slope_cm-1_per_GPa": 4.1, "highest_mode_gruneisen_parameter": 0.94, "least_gruneisen_parameter_of_modes_from_50_cm-1": 0.59, "modes": [{"frequency_cm-1": 48, "symmetry": "B2g", "allowed_in": "Raman", "gruneisen_parameter": null, "slope_cm-1_per_GPa": null, "kinetic_energy_and_motion": "Nb 76%, O 24%"}, {"frequency_cm-1": 66, "symmetry": "Ag", "allowed_in": "Raman", "gruneisen_parameter": 2.2, "slope_cm-1_per_GPa": 0.9, "kinetic_energy_and_motion": "Nb 77%, O 22%"}, {"frequency_cm-1": 139, "symmetry": "Au", "allowed_in": "neither Raman nor infrared", "gruneisen_parameter": 2.5, "slope_cm-1_per_GPa": 2.1, "kinetic_energy_and_motion": "Ca 97%"}, {"frequency_cm-1": 145, "symmetry": "B1g", "allowed_in": "Raman", "gruneisen_parameter": 1.6, "slope_cm-1_per_GPa": 1.5, "kinetic_energy_and_motion": "Nb 76%, O 20%"}, {"frequency_cm-1": 148, "symmetry": "B1u", "allowed_in": "infrared", "gruneisen_parameter": 2.5, "slope_cm-1_per_GPa": 2.2, "kinetic_energy_and_motion": "Ca 80%, Nb 16%"}, {"frequency_cm-1": 168, "symmetry": "B2u", "allowed_in": "infrared", "gruneisen_parameter": 2.1, "slope_cm-1_per_GPa": 2.1, "kinetic_energy_and_motion": "Ca 94%"}, {"frequency_cm-1": 187, "symmetry": "B3u", "allowed_in": "infrared", "gruneisen_parameter": 1.86, "slope_cm-1_per_GPa": 2.1, "kinetic_energy_and_motion": "Ca 80%, Nb 16%"}, {"frequency_cm-1": 202, "symmetry": "B2g", "allowed_in": "Raman", "gruneisen_parameter": 0.64, "slope_cm-1_per_GPa": 0.8, "kinetic_energy_and_motion": "Ca 53%, Nb 37%"}, {"frequency_cm-1": 207, "symmetry": "B1g", "allowed_in": "Raman", "gruneisen_parameter": 1.27, "slope_cm-1_per_GPa": 1.6, "kinetic_energy_and_motion": "Ca 79%, Nb 15%"}, {"frequency_cm-1": 209, "symmetry": "Ag", "allowed_in": "Raman", "gruneisen_parameter": 1.61, "slope_cm-1_per_GPa": 2.0, "kinetic_energy_and_motion": "Ca 85%"}, {"frequency_cm-1": 219, "symmetry": "Ag", "allowed_in": "Raman", "gruneisen_parameter": 1.94, "slope_cm-1_per_GPa": 2.6, "kinetic_energy_and_motion": "Ca 49%, Nb 43%"}, {"frequency_cm-1": 224, "symmetry": "B3g", "allowed_in": "Raman", "gruneisen_parameter": 1.71, "slope_cm-1_per_GPa": 2.3, "kinetic_energy_and_motion": "Ca 94%"}, {"frequency_cm-1": 232, "symmetry": "B1u", "allowed_in": "infrared", "gruneisen_parameter": 0.59, "slope_cm-1_per_GPa": 0.8, "kinetic_energy_and_motion": "Nb 77%, O 19%"}, {"frequency_cm-1": 245, "symmetry": "B2g", "allowed_in": "Raman", "gruneisen_parameter": 0.88, "slope_cm-1_per_GPa": 1.3, "kinetic_energy_and_motion": "Nb 81%"}, {"frequency_cm-1": 248, "symmetry": "B1u", "allowed_in": "infrared", "gruneisen_parameter": 0.88, "slope_cm-1_per_GPa": 1.3, "kinetic_energy_and_motion": "Nb 85%"}, {"frequency_cm-1": 251, "symmetry": "B1g", "allowed_in": "Raman", "gruneisen_parameter": 2.04, "slope_cm-1_per_GPa": 3.1, "kinetic_energy_and_motion": "Ca 54%, Nb 41%"}, {"frequency_cm-1": 253, "symmetry": "B3u", "allowed_in": "infrared", "gruneisen_parameter": 0.97, "slope_cm-1_per_GPa": 1.5, "kinetic_energy_and_motion": "Nb 82%"}, {"frequency_cm-1": 255, "symmetry": "B2u", "allowed_in": "infrared", "gruneisen_parameter": 0.66, "slope_cm-1_per_GPa": 1.0, "kinetic_energy_and_motion": "Nb 82%"}, {"frequency_cm-1": 263, "symmetry": "B2g", "allowed_in": "Raman", "gruneisen_parameter": 1.49, "slope_cm-1_per_GPa": 2.4, "kinetic_energy_and_motion": "Nb 49%, Ca 40%"}, {"frequency_cm-1": 270, "symmetry": "B1g", "allowed_in": "Raman", "gruneisen_parameter": 1.27, "slope_cm-1_per_GPa": 2.1, "kinetic_energy_and_motion": "Nb 49%, Ca 40%"}, {"frequency_cm-1": 275, "symmetry": "Au", "allowed_in": "neither Raman nor infrared", "gruneisen_parameter": 0.94, "slope_cm-1_per_GPa": 1.6, "kinetic_energy_and_motion": "Nb 87%"}, {"frequency_cm-1": 276, "symmetry": "B3g", "allowed_in": "Raman", "gruneisen_parameter": 0.98, "slope_cm-1_per_GPa": 1.6, "kinetic_energy_and_motion": "Nb 85%"}, {"frequency_cm-1": 279, "symmetry": "B2u", "allowed_in": "infrared", "gruneisen_parameter": 0.93, "slope_cm-1_per_GPa": 1.6, "kinetic_energy_and_motion": "Nb 83%"}, {"frequency_cm-1": 285, "symmetry": "B1g", "allowed_in": "Raman", "gruneisen_parameter": 1.19, "slope_cm-1_per_GPa": 2.1, "kinetic_energy_and_motion": "Nb 78%"}, {"frequency_cm-1": 296, "symmetry": "Ag", "allowed_in": "Raman", "gruneisen_parameter": 1.57, "slope_cm-1_per_GPa": 2.8, "kinetic_energy_and_motion": "Ca 56%, Nb 35%"}, {"frequency_cm-1": 317, "symmetry": "B2u", "allowed_in": "infrared", "gruneisen_parameter": 2.58, "slope_cm-1_per_GPa": 5.0, "kinetic_energy_and_motion": "Ca 76%, Nb 18%"}, {"frequency_cm-1": 334, "symmetry": "Au", "allowed_in": "neither Raman nor infrared", "gruneisen_parameter": 1.0, "slope_cm-1_per_GPa": 2.0, "kinetic_energy_and_motion": "Nb 91%"}, {"frequency_cm-1": 337, "symmetry": "B3g", "allowed_in": "Raman", "gruneisen_parameter": 1.09, "slope_cm-1_per_GPa": 2.2, "kinetic_energy_and_motion": "Nb 87%"}, {"frequency_cm-1": 338, "symmetry": "B3u", "allowed_in": "infrared", "gruneisen_parameter": 1.21, "slope_cm-1_per_GPa": 2.5, "kinetic_energy_and_motion": "Ca 75%, O 15%"}, {"frequency_cm-1": 350, "symmetry": "B2u", "allowed_in": "infrared", "gruneisen_parameter": 0.98, "slope_cm-1_per_GPa": 2.1, "kinetic_energy_and_motion": "Nb 91%"}, {"frequency_cm-1": 354, "symmetry": "B1g", "allowed_in": "Raman", "gruneisen_parameter": 1.1, "slope_cm-1_per_GPa": 2.4, "kinetic_energy_and_motion": "Nb 86%"}, {"frequency_cm-1": 363, "symmetry": "B3u", "allowed_in": "infrared", "gruneisen_parameter": 1.17, "slope_cm-1_per_GPa": 2.6, "kinetic_energy_and_motion": "Nb 80%"}, {"frequency_cm-1": 363, "symmetry": "Ag", "allowed_in": "Raman", "gruneisen_parameter": 1.19, "slope_cm-1_per_GPa": 2.6, "kinetic_energy_and_motion": "Nb 84%"}, {"frequency_cm-1": 409, "symmetry": "B3g", "allowed_in": "Raman", "gruneisen_parameter": 0.8, "slope_cm-1_per_GPa": 2.0, "kinetic_energy_and_motion": "O 100%; stretches Nb–O"}, {"frequency_cm-1": 411, "symmetry": "Au", "allowed_in": "neither Raman nor infrared", "gruneisen_parameter": 0.77, "slope_cm-1_per_GPa": 1.9, "kinetic_energy_and_motion": "O 100%; stretches Nb–O"}, {"frequency_cm-1": 414, "symmetry": "B1g", "allowed_in": "Raman", "gruneisen_parameter": 0.92, "slope_cm-1_per_GPa": 2.3, "kinetic_energy_and_motion": "O 99%; stretches Nb–O"}, {"frequency_cm-1": 419, "symmetry": "B2u", "allowed_in": "infrared", "gruneisen_parameter": 0.99, "slope_cm-1_per_GPa": 2.5, "kinetic_energy_and_motion": "O 98%; stretches Nb–O"}, {"frequency_cm-1": 420, "symmetry": "B2g", "allowed_in": "Raman", "gruneisen_parameter": 1.07, "slope_cm-1_per_GPa": 2.8, "kinetic_energy_and_motion": "O 92%; stretches Nb–O"}, {"frequency_cm-1": 423, "symmetry": "B1u", "allowed_in": "infrared", "gruneisen_parameter": 1.07, "slope_cm-1_per_GPa": 2.8, "kinetic_energy_and_motion": "O 93%; stretches Nb–O"}, {"frequency_cm-1": 426, "symmetry": "B3g", "allowed_in": "Raman", "gruneisen_parameter": 1.11, "slope_cm-1_per_GPa": 2.9, "kinetic_energy_and_motion": "O 92%; stretches Nb–O"}, {"frequency_cm-1": 429, "symmetry": "Au", "allowed_in": "neither Raman nor infrared", "gruneisen_parameter": 1.13, "slope_cm-1_per_GPa": 3.0, "kinetic_energy_and_motion": "O 92%; stretches Nb–O"}, {"frequency_cm-1": 440, "symmetry": "B1u", "allowed_in": "infrared", "gruneisen_parameter": 0.89, "slope_cm-1_per_GPa": 2.4, "kinetic_energy_and_motion": "O 83%, Nb 17%; stretches Nb–O"}, {"frequency_cm-1": 440, "symmetry": "B2g", "allowed_in": "Raman", "gruneisen_parameter": 0.86, "slope_cm-1_per_GPa": 2.3, "kinetic_energy_and_motion": "O 80%, Nb 20%; stretches Nb–O"}, {"frequency_cm-1": 442, "symmetry": "Ag", "allowed_in": "Raman", "gruneisen_parameter": 0.95, "slope_cm-1_per_GPa": 2.6, "kinetic_energy_and_motion": "O 81%, Nb 18%; stretches Nb–O"}, {"frequency_cm-1": 446, "symmetry": "B3u", "allowed_in": "infrared", "gruneisen_parameter": 0.96, "slope_cm-1_per_GPa": 2.6, "kinetic_energy_and_motion": "O 83%; stretches Nb–O"}, {"frequency_cm-1": 448, "symmetry": "Au", "allowed_in": "neither Raman nor infrared", "gruneisen_parameter": 1.29, "slope_cm-1_per_GPa": 3.5, "kinetic_energy_and_motion": "O 98%; stretches Nb–O"}, {"frequency_cm-1": 451, "symmetry": "B3g", "allowed_in": "Raman", "gruneisen_parameter": 1.36, "slope_cm-1_per_GPa": 3.8, "kinetic_energy_and_motion": "O 96%; stretches Nb–O"}, {"frequency_cm-1": 456, "symmetry": "B2u", "allowed_in": "infrared", "gruneisen_parameter": 0.87, "slope_cm-1_per_GPa": 2.4, "kinetic_energy_and_motion": "O 92%; stretches Nb–O"}, {"frequency_cm-1": 459, "symmetry": "Au", "allowed_in": "neither Raman nor infrared", "gruneisen_parameter": 1.36, "slope_cm-1_per_GPa": 3.8, "kinetic_energy_and_motion": "O 94%; stretches Nb–O"}, {"frequency_cm-1": 461, "symmetry": "Ag", "allowed_in": "Raman", "gruneisen_parameter": 1.01, "slope_cm-1_per_GPa": 2.9, "kinetic_energy_and_motion": "O 92%; stretches Nb–O"}, {"frequency_cm-1": 461, "symmetry": "B2g", "allowed_in": "Raman", "gruneisen_parameter": 1.64, "slope_cm-1_per_GPa": 4.6, "kinetic_energy_and_motion": "O 88%; stretches Nb–O"}, {"frequency_cm-1": 461, "symmetry": "B3u", "allowed_in": "infrared", "gruneisen_parameter": 1.03, "slope_cm-1_per_GPa": 2.9, "kinetic_energy_and_motion": "O 90%; stretches Nb–O"}, {"frequency_cm-1": 462, "symmetry": "B1u", "allowed_in": "infrared", "gruneisen_parameter": 1.7, "slope_cm-1_per_GPa": 4.8, "kinetic_energy_and_motion": "O 86%; stretches Nb–O"}, {"frequency_cm-1": 464, "symmetry": "B3g", "allowed_in": "Raman", "gruneisen_parameter": 1.16, "slope_cm-1_per_GPa": 3.3, "kinetic_energy_and_motion": "O 95%; stretches Nb–O"}, {"frequency_cm-1": 467, "symmetry": "B1u", "allowed_in": "infrared", "gruneisen_parameter": 1.17, "slope_cm-1_per_GPa": 3.3, "kinetic_energy_and_motion": "O 83%, Nb 17%; stretches Nb–O"}, {"frequency_cm-1": 470, "symmetry": "B1g", "allowed_in": "Raman", "gruneisen_parameter": 0.88, "slope_cm-1_per_GPa": 2.5, "kinetic_energy_and_motion": "O 95%; stretches Nb–O"}, {"frequency_cm-1": 471, "symmetry": "B1u", "allowed_in": "infrared", "gruneisen_parameter": 1.39, "slope_cm-1_per_GPa": 4.0, "kinetic_energy_and_motion": "O 95%; stretches Nb–O"}, {"frequency_cm-1": 471, "symmetry": "B2g", "allowed_in": "Raman", "gruneisen_parameter": 1.11, "slope_cm-1_per_GPa": 3.2, "kinetic_energy_and_motion": "O 89%; stretches Nb–O"}, {"frequency_cm-1": 482, "symmetry": "B1g", "allowed_in": "Raman", "gruneisen_parameter": 1.25, "slope_cm-1_per_GPa": 3.7, "kinetic_energy_and_motion": "O 94%; stretches Nb–O"}, {"frequency_cm-1": 484, "symmetry": "Ag", "allowed_in": "Raman", "gruneisen_parameter": 1.06, "slope_cm-1_per_GPa": 3.1, "kinetic_energy_and_motion": "O 97%; stretches Nb–O"}, {"frequency_cm-1": 485, "symmetry": "B1g", "allowed_in": "Raman", "gruneisen_parameter": 1.37, "slope_cm-1_per_GPa": 4.1, "kinetic_energy_and_motion": "O 92%; stretches Nb–O"}, {"frequency_cm-1": 485, "symmetry": "B2u", "allowed_in": "infrared", "gruneisen_parameter": 1.38, "slope_cm-1_per_GPa": 4.1, "kinetic_energy_and_motion": "O 90%; stretches Nb–O"}, {"frequency_cm-1": 490, "symmetry": "B2u", "allowed_in": "infrared", "gruneisen_parameter": 1.42, "slope_cm-1_per_GPa": 4.2, "kinetic_energy_and_motion": "O 97%; stretches Nb–O"}, {"frequency_cm-1": 492, "symmetry": "B3u", "allowed_in": "infrared", "gruneisen_parameter": 1.29, "slope_cm-1_per_GPa": 3.9, "kinetic_energy_and_motion": "O 93%; stretches Nb–O"}, {"frequency_cm-1": 494, "symmetry": "B2g", "allowed_in": "Raman", "gruneisen_parameter": 1.37, "slope_cm-1_per_GPa": 4.1, "kinetic_energy_and_motion": "O 93%; stretches Nb–O"}, {"frequency_cm-1": 495, "symmetry": "Ag", "allowed_in": "Raman", "gruneisen_parameter": 1.1, "slope_cm-1_per_GPa": 3.3, "kinetic_energy_and_motion": "O 88%; stretches Nb–O"}, {"frequency_cm-1": 500, "symmetry": "Au", "allowed_in": "neither Raman nor infrared", "gruneisen_parameter": 1.31, "slope_cm-1_per_GPa": 4.0, "kinetic_energy_and_motion": "O 92%; stretches Nb–O"}, {"frequency_cm-1": 501, "symmetry": "B3u", "allowed_in": "infrared", "gruneisen_parameter": 0.92, "slope_cm-1_per_GPa": 2.8, "kinetic_energy_and_motion": "O 90%; stretches Nb–O"}, {"frequency_cm-1": 520, "symmetry": "B2u", "allowed_in": "infrared", "gruneisen_parameter": 1.21, "slope_cm-1_per_GPa": 3.8, "kinetic_energy_and_motion": "O 87%; stretches Nb–O"}, {"frequency_cm-1": 523, "symmetry": "B1g", "allowed_in": "Raman", "gruneisen_parameter": 1.29, "slope_cm-1_per_GPa": 4.1, "kinetic_energy_and_motion": "O 88%; stretches Nb–O"}, {"frequency_cm-1": 524, "symmetry": "B3g", "allowed_in": "Raman", "gruneisen_parameter": 1.26, "slope_cm-1_per_GPa": 4.0, "kinetic_energy_and_motion": "O 93%; stretches Nb–O"}, {"frequency_cm-1": 532, "symmetry": "Ag", "allowed_in": "Raman", "gruneisen_parameter": 1.57, "slope_cm-1_per_GPa": 5.1, "kinetic_energy_and_motion": "O 93%; stretches Nb–O"}, {"frequency_cm-1": 541, "symmetry": "B3u", "allowed_in": "infrared", "gruneisen_parameter": 1.24, "slope_cm-1_per_GPa": 4.1, "kinetic_energy_and_motion": "O 95%; stretches Nb–O"}, {"frequency_cm-1": 553, "symmetry": "Ag", "allowed_in": "Raman", "gruneisen_parameter": 1.2, "slope_cm-1_per_GPa": 4.1, "kinetic_energy_and_motion": "O 94%; stretches Nb–O"}, {"frequency_cm-1": 560, "symmetry": "B3u", "allowed_in": "infrared", "gruneisen_parameter": 1.41, "slope_cm-1_per_GPa": 4.8, "kinetic_energy_and_motion": "O 95%; stretches Nb–O"}, {"frequency_cm-1": 562, "symmetry": "B1g", "allowed_in": "Raman", "gruneisen_parameter": 1.17, "slope_cm-1_per_GPa": 4.0, "kinetic_energy_and_motion": "O 94%; stretches Nb–O"}, {"frequency_cm-1": 592, "symmetry": "B2u", "allowed_in": "infrared", "gruneisen_parameter": 1.11, "slope_cm-1_per_GPa": 4.0, "kinetic_energy_and_motion": "O 94%; stretches Nb–O"}, {"frequency_cm-1": 636, "symmetry": "B2u", "allowed_in": "infrared", "gruneisen_parameter": 0.92, "slope_cm-1_per_GPa": 3.6, "kinetic_energy_and_motion": "O 74%, Nb 25%; stretches Nb–O"}, {"frequency_cm-1": 654, "symmetry": "Ag", "allowed_in": "Raman", "gruneisen_parameter": 0.88, "slope_cm-1_per_GPa": 3.5, "kinetic_energy_and_motion": "O 99%; stretches Nb–O"}, {"frequency_cm-1": 671, "symmetry": "B3u", "allowed_in": "infrared", "gruneisen_parameter": 1.02, "slope_cm-1_per_GPa": 4.2, "kinetic_energy_and_motion": "O 92%; stretches Nb–O"}, {"frequency_cm-1": 708, "symmetry": "B1g", "allowed_in": "Raman", "gruneisen_parameter": 0.94, "slope_cm-1_per_GPa": 4.1, "kinetic_energy_and_motion": "O 80%, Nb 20%; stretches Nb–O"}], "bulk_modulus_GPa": 164, "percent_change_of_axes_for_1_percent_of_volume": {"a": 0.27, "b": 0.44, "c": 0.29}}, "ground_state": {"method": "r²SCAN", "program": "dft", "energy_above_hull_meV_per_atom": 0, "magnetic_order": "none"}, "notes_on_the_results": {"notes": ["A separate calculation of its harmonic spectrum, by frozen waves, found no imaginary mode at its own wavevectors."]}, "run_times": {"this_property": ["r²SCAN relaxation in a fixed cell, 6 runs (28 atoms, 120 k-points): from 19 s (2 steps) to 30 s (4 steps) on 16 vCPUs (AMD EPYC), summing to 2.5 min.", "r²SCAN DFPT Γ-point phonons with their ground state, 3 runs (28 atoms, 48 k-points): 71 s to 1.7 min each on 16 vCPUs (AMD EPYC), summing to 4.5 min.", "Together these used 1.9 vCPU-hours."]}}